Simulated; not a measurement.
{"formula": "CuSCN", "space_group": "P6_3mc", "property": "point defect", "of": {"defect": "interstitial S"}, "method": {"name": "HSE06 supercell at one k-point, with the atoms held where r²SCAN left them after a search in PBEsol, and corrected for its size", "program": "VASP 6.6.1, with our DFT code for the band gap and the permittivities, and pydefect 0.10.1 for the correction", "known_error": "This sort of defect wasn't checked systematically, but donors' levels deeper than 0.1 eV were 0.3 eV from measured ones on average, and anion vacancies' 0.5 eV."}, "notes": ["Charges from +2 to −2 were calculated, in a supercell of 56 atoms whose images lie 10.0 Å apart. There, at one mean-value k-point, away from Γ, VASP relaxed 26 defect structures with PBEsol, and then, with r²SCAN, the best at each charge that the defect held. A relaxation stops, often at its first step in the second functional, once it is predicted to gain under 4 meV more in the first or 8 meV in the second, and that gain is counted. One that runs out of steps may have up to 50 meV left. The size correction (after Kumagai and Oba) uses a static permittivity of 4.8 to 6.4 by axis.", "Each charge's spin was chosen at a k-point that splits degenerate levels, and in PBEsol unless another came close there, so a higher one may be the true one. Only its likeliest places were calculated, so a lower one may have been missed. Only the nearest neighbours are listed, so longer bonds may be left out.", "The remaining notes are on the crystal's structure and ground state.", "r²SCAN puts Cu's and Ag's filled d levels too high, so such a compound's gap is typically 0.6 to 1.1 eV too narrow, and can close."], "caution": "Some of these results are doubtful; see the notes after them.", "structure": {"cell": {"a": 3.789, "c": 10.915}, "sites": [["Cu", "2b", "1/3", "2/3", 0], ["C", "2b", "1/3", "2/3", 0.2793], ["N", "2b", "1/3", "2/3", 0.1726], ["S", "2b", "1/3", "2/3", 0.4315]], "relaxed_in": "r²SCAN", "starting_structure": "a calculated one from the Materials Project"}, "values": {"host_band_gap_eV": 3.2, "stable_charges": [0, -1, -2], "transition_levels": [{"charges": "0/-1", "above_valence_band_eV": 1.9, "below_conduction_band_eV": 1.3}, {"charges": "-1/-2", "above_valence_band_eV": 2.54, "below_conduction_band_eV": 0.66}]}, "ground_state": {"method": "r²SCAN", "program": "our DFT code", "energy_above_hull_meV_per_atom": 286, "magnetic_order": "none"}, "notes_on_the_results": {"notes": ["VASP then ran HSE06 on three of the defect's structures and on the perfect cell, with the atoms held. Those are the states that were stable in r²SCAN or might become so, and the hybrid hasn't tested any other charge. The valence-band top is the perfect cell's highest level, moved by r²SCAN's step from its k-point to the true top, and the gap of 3.2 eV is HSE06's by our DFT code.", "As the Fermi level rises through the gap, the defect's charge goes from 0 to −1, then −2. (0/−1) lies 1.90 eV above the valence-band top and 1.30 eV below the conduction-band bottom. (−1/−2) lies 2.54 eV above the valence-band top and 0.66 eV below the conduction-band bottom. No positive state was found to be stable in the gap.", "Counting from the valence-band top, the study from r²SCAN's energies, in the same gap, has (0/−1) at 1.61 eV; (−1/−2) at 2.43 eV.", "At a charge of −2, it has 3 Cu at 2.26 Å, and 3 N atoms have moved 0.8 to 0.9 Å away from it. At a charge of −1, with one unpaired electron and 48% of the atoms' spin on one S, it has 1 C at 1.60 Å, and one N atom has moved 1.5 Å away from it. At a charge of 0, it has 1 C at 1.64 Å, and one N atom has moved 1.5 Å away from it.", "At a charge of −1, HSE06 leaves a force of 1.5 eV/Å, net of any in the perfect cell, on an atom, so that state might gain up to some tenths of an eV by relaxing.", "At a charge of −2 at least one starting structure didn't settle, or rearranged the whole cell, and is left out. Not every starting structure settled in the search for a distortion that traps a hole at a charge of −2, so a lower state at a charge of −1 may have been missed.", "HSE06 often makes so wide a gap too narrow, by a few tenths of an eV or, in the widest, by over 2 eV, so levels may lie further from one edge or both than is given, and one just inside the true gap may be missed."]}, "run_times": {"this_property": ["Our DFT code, r²SCAN single point (8 atoms, 108 k-points): 6 s on 4 vCPUs (Intel Xeon 6975P-C).", "Our DFT code, HSE06 single point with band energies (8 atoms, 108 k-points, bands at 2 k-points): 28 s on 16 vCPUs (AMD EPYC).", "Our DFT code, r²SCAN single point with band energies (8 atoms, 192 k-points, bands at 4 k-points): 6 s on 4 vCPUs (Intel Xeon 6975P-C).", "Our DFT code, r²SCAN DFPT Γ-point phonons, permittivity and Born charges with their ground state (8 atoms, 147 k-points, further k-points of its own for the field's response): 1.9 min on 4 vCPUs (Intel Xeon Platinum 8259CL).", "pydefect, finite-size charge corrections, 29 runs: 2 to 5 s each on 4 vCPUs, summing to 68 s.", "Its runs, timed or not, include those on the perfect crystal, and the semilocal search for the defect's structures."]}}